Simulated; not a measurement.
{"material": "amorphous SiO₂/largely crystalline HfO₂ with an oxide layer of 50% Ca and 50% U", "family": "dipole layers between amorphous silica and largely crystalline hafnia", "design": {"dopant": "U", "codopant": "Ca", "share": 50}, "added_cations_1e14_per_cm2": {"Ca": 3.63, "U": 3.63}, "method": "Learned potentials made this structure. NEP89 quenched the two films, and PET-MAD relaxed them, and then, with every mass set to 25 u, melted the middle of the stack at 5000 K, held it at 3200 K for 4.5 ps, cooled it to 1400 K in 9 ps and then to 100 K, and relaxed it. r²SCAN at 500 eV (PAW, Γ point, dipole correction) then relaxed it for up to 12 steps, towards 0.12 eV/Å. Atoms tagged 0 stayed where the potentials put them, and those tagged 2 moved as one body. The undoped stacks' and crystalline oxides' values were calculated beforehand in the DFT code, with the same PAW files. A threshold shift is the vacuum step of a blank, which is the same stack with a layer of HfO₂, less this stack's.", "check_against_measurements": "This method missed its check: for six elements, differences between mean shifts were 0.32 V off, where 0.25 was allowed and predicting no change gives 0.44. That supports a large change's direction, and not its size. The other quantities are unchecked. No measured shift was compared for Ca. No measured shift was compared for U.", "limits": "There is no silicon channel, gate metal or fixed charge, and the layer was put at the interface by hand. The potentials have no explicit long-range electrostatics. PET-MAD's energies favour large dipoles more than r²SCAN's do, so it probably exaggerates differences between layers. The slab's free faces can set its gap. The melt's height is fixed by an assumed volume for each oxide, which the added thickness mostly repeats.", "note": "This is one small glass. Its step scatters from glass to glass by 0.6 to 1.2 V, depending on the layer, so only the mean of many is a prediction. A state's shares are as the DFT code divides it among the atoms, and another division would give other shares.", "zero_of_the_shifts": "The blank only adds HfO₂ to HfO₂, which should shift nothing, yet its vacuum step lies 0.26 ± 0.05 V from that of the stack with no layer, for an unknown cause. So the zero of these shifts is unsure by about that much, and those from the blank were mostly more negative than the measured ones.", "threshold_shift_of_all_cells_V": {"mean": -0.321, "standard_error": 0.074, "cells": 124, "mean_from_the_stack_with_no_layer": -0.041}, "r2SCAN": {"vacuum_step_hafnia_less_silica_eV": -0.295, "slab_gap_eV": 0.852, "highest_filled_state_shares": {"O": 0.95, "Si": 0.0, "Hf": 0.05, "Ca": 0.0, "U": 0.0}, "lowest_empty_state_shares": {"O": 0.1, "Si": 0.0, "Hf": 0.0, "Ca": 0.0, "U": 0.89}, "threshold_shift_V": -1.562, "largest_force_left_eV_per_angstrom": 0.103, "dopants": {"Ca": {"effective_coordination_number": 5.38, "oxygen_bond_angstrom": 2.386, "share_of_its_oxygens_on_Si": 0.43, "share_of_its_oxygens_on_Hf": 0.38}, "U": {"effective_coordination_number": 4.29, "oxygen_bond_angstrom": 1.998, "share_of_its_oxygens_on_Si": 0.21, "share_of_its_oxygens_on_Hf": 0.47}}, "Si_O_Si_bridges": 43, "oxygens_on_one_Si": 10, "O_O_bonds": 0}, "structure_from_the_learned_potentials": {"cell_angstrom": [10.5, 10.5, 30.0], "elements": "O O Si O Si O O O O O Si Si O O O O O O O Si O O Si O O O O O Si O O O O Si O Si O Si O O Si O O O Si O O O Si O Si Si Si Si Si O O O O O O O O O Si Si Si Si O Si O Si Hf O O O Hf Hf O O O O O O Hf Hf O O O O O O O O O O O O O O O Hf Hf O O Hf Hf O O Hf Hf O O O Hf O O Hf Hf Hf O Hf O O O O O Hf O O Hf Hf O Hf O O O O Hf Hf O O Hf Hf Ca O O U O O Ca U O Ca O O O O U Ca O O O O O O O U", "tags": "000100110111100000111011001101010000010101100100101111111100111110000000112212212121222121111221222222112111122221221122112121122211211112121112111111111111111111111111", "positions_angstrom": [[3.497, 2.172, 6.434], [4.709, 10.22, 8.761], [0.591, 2.062, 8.796], [7.457, 2.557, 9.491], [2.102, 1.363, 6.444], [1.678, 7.81, 5.336], [0.849, 2.091, 10.386], [10.102, 4.023, 12.349], [9.574, 1.588, 8.452], [8.687, 0.447, 10.638], [6.906, 4.005, 9.892], [9.36, 5.209, 11.569], [5.642, 3.875, 10.86], [1.025, 2.388, 5.778], [9.637, 4.157, 6.527], [4.038, 8.484, 5.988], [7.383, 0.137, 8.403], [5.687, 0.768, 6.594], [4.692, 8.282, 10.936], [4.244, 4.508, 11.382], [10.229, 6.02, 10.448], [10.448, 8.305, 9.069], [4.568, 1.009, 9.724], [8.059, 4.694, 10.772], [1.365, 6.654, 7.716], [8.922, 6.267, 8.147], [8.217, 7.676, 10.38], [2.316, 7.822, 9.99], [2.509, 8.99, 6.094], [8.813, 9.062, 12.574], [2.26, 10.498, 5.568], [3.026, 3.553, 10.903], [4.19, 7.248, 8.364], [8.236, 1.189, 9.271], [9.948, 6.637, 5.801], [6.011, 10.142, 7.735], [7.526, 5.428, 6.107], [3.852, 7.312, 9.948], [5.747, 3.474, 6.508], [5.259, 1.992, 13.361], [4.978, 2.168, 7.048], [8.814, 6.372, 12.616], [7.397, 2.623, 17.38], [4.911, 2.234, 8.691], [9.001, 5.64, 6.655], [6.578, 7.648, 12.618], [5.216, 6.1, 6.468], [1.629, 1.094, 7.992], [0.912, 9.931, 17.975], [0.963, 3.523, 8.155], [5.043, 8.309, 12.521], [9.445, 7.068, 9.454], [5.72, 0.771, 12.473], [2.266, 2.171, 11.191], [8.094, 7.7, 12.009], [4.001, 5.85, 10.535], [9.313, 6.746, 18.117], [3.172, 0.999, 10.514], [6.573, 4.87, 8.561], [2.074, 9.091, 7.646], [10.198, 3.466, 16.196], [5.703, 0.922, 10.871], [7.31, 0.686, 12.87], [5.073, 9.866, 12.948], [8.7, 0.176, 12.206], [6.244, 4.941, 6.954], [4.938, 7.596, 6.996], [1.471, 7.997, 8.642], [6.199, 8.6, 7.268], [1.042, 6.544, 6.117], [1.518, 5.007, 5.834], [0.704, 3.779, 6.553], [7.287, 7.184, 18.389], [5.655, 3.728, 15.466], [6.404, 6.566, 22.849], [9.904, 4.043, 22.659], [9.9, 9.318, 20.562], [8.154, 5.451, 23.141], [8.15, 9.33, 24.595], [1.483, 4.259, 14.225], [6.404, 4.042, 22.657], [2.597, 7.41, 16.543], [2.904, 6.566, 22.851], [5.384, 6.338, 17.413], [4.653, 5.452, 23.141], [1.152, 0.203, 23.127], [8.157, 6.891, 24.661], [5.562, 8.076, 19.37], [9.903, 1.323, 22.841], [2.02, 8.902, 18.666], [4.722, 5.315, 21.059], [8.22, 0.105, 20.896], [8.045, 8.173, 20.012], [4.651, 9.331, 24.599], [4.654, 6.89, 24.664], [0.237, 7.546, 19.98], [6.401, 9.294, 22.646], [4.652, 4.077, 24.61], [9.904, 6.569, 22.839], [4.652, 1.635, 24.656], [9.904, 9.297, 22.644], [6.404, 8.041, 24.232], [6.05, 4.37, 17.378], [5.044, 3.886, 19.015], [2.904, 9.292, 22.645], [9.371, 5.195, 16.726], [8.226, 1.523, 18.982], [7.392, 8.287, 16.78], [0.952, 10.489, 21.019], [1.152, 5.451, 23.14], [9.904, 8.039, 24.226], [1.154, 4.077, 24.612], [1.153, 1.635, 24.658], [1.164, 5.234, 21.011], [2.904, 8.04, 24.232], [2.903, 1.318, 22.84], [4.602, 9.235, 16.971], [6.423, 9.534, 20.513], [9.904, 2.785, 24.239], [6.403, 2.784, 24.237], [9.865, 0.842, 13.061], [2.981, 4.738, 20.241], [8.152, 4.077, 24.614], [10.068, 2.43, 18.789], [2.902, 4.042, 22.656], [8.382, 3.02, 14.266], [5.521, 1.101, 15.872], [4.652, 0.202, 23.125], [1.149, 6.89, 24.661], [6.403, 1.318, 22.843], [6.391, 9.953, 16.826], [9.941, 5.761, 20.155], [8.153, 1.635, 24.66], [4.016, 7.69, 18.022], [0.388, 6.236, 16.011], [7.372, 2.604, 20.272], [3.615, 5.401, 15.361], [1.152, 9.33, 24.598], [0.992, 7.133, 17.833], [8.153, 0.205, 23.126], [4.802, 0.072, 20.952], [1.239, 7.667, 13.812], [6.473, 4.319, 20.505], [2.903, 2.784, 24.235], [10.011, 9.779, 14.897], [4.206, 7.46, 13.582], [0.395, 8.975, 16.772], [1.15, 2.884, 17.756], [2.708, 6.223, 18.885], [8.164, 5.402, 21.049], [5.807, 5.845, 14.399], [0.252, 2.732, 13.91], [0.327, 4.956, 18.441], [2.825, 0.7, 20.147], [1.742, 0.797, 17.852], [2.388, 2.974, 19.557], [7.391, 5.116, 18.741], [7.554, 5.424, 16.077], [2.334, 6.472, 14.62], [3.615, 3.122, 14.449], [9.962, 10.268, 18.74], [0.765, 1.38, 15.147], [2.615, 3.278, 16.717], [2.038, 2.02, 12.769], [7.981, 0.298, 15.626], [6.799, 0.072, 18.663], [4.3, 4.748, 12.949], [6.969, 2.076, 15.099]]}, "structure_after_r2SCAN": {"cell_angstrom": [10.5, 10.5, 30.0], "elements": "O O Si O Si O O O O O Si Si O O O O O O O Si O O Si O O O O O Si O O O O Si O Si O Si O O Si O O O Si O O O Si O Si Si Si Si Si O O O O O O O O O Si Si Si Si O Si O Si Hf O O O Hf Hf O O O O O O Hf Hf O O O O O O O O O O O O O O O Hf Hf O O Hf Hf O O Hf Hf O O O Hf O O Hf Hf Hf O Hf O O O O O Hf O O Hf Hf O Hf O O O O Hf Hf O O Hf Hf Ca O O U O O Ca U O Ca O O O O U Ca O O O O O O O U", "tags": "000100110111100000111011001101010000010101100100101111111100111110000000112212212121222121111221222222112111122221221122112121122211211112121112111111111111111111111111", "positions_angstrom": [[3.497, 2.172, 6.434], [4.709, 10.22, 8.761], [0.591, 2.062, 8.796], [7.484, 2.572, 9.499], [2.102, 1.363, 6.444], [1.678, 7.81, 5.336], [0.856, 2.092, 10.382], [10.091, 4.033, 12.305], [9.574, 1.588, 8.452], [8.704, 0.454, 10.634], [6.89, 4.002, 9.893], [9.332, 5.228, 11.557], [5.6, 3.826, 10.812], [1.025, 2.388, 5.778], [9.637, 4.157, 6.527], [4.038, 8.484, 5.988], [7.383, 0.137, 8.403], [5.687, 0.768, 6.594], [4.704, 8.33, 10.904], [4.247, 4.523, 11.362], [10.211, 6.009, 10.427], [10.448, 8.305, 9.069], [4.58, 1.013, 9.731], [7.993, 4.735, 10.812], [1.365, 6.654, 7.716], [8.922, 6.267, 8.147], [8.222, 7.699, 10.371], [2.317, 7.815, 9.991], [2.509, 8.99, 6.094], [8.846, 9.101, 12.561], [2.26, 10.498, 5.568], [2.982, 3.618, 10.908], [4.19, 7.248, 8.364], [8.236, 1.189, 9.271], [9.948, 6.637, 5.801], [6.011, 10.142, 7.735], [7.526, 5.428, 6.107], [3.861, 7.333, 9.944], [5.747, 3.474, 6.508], [5.282, 2.03, 13.356], [4.978, 2.168, 7.048], [8.836, 6.411, 12.607], [7.514, 2.76, 17.295], [4.911, 2.234, 8.691], [9.001, 5.64, 6.655], [6.598, 7.7, 12.589], [5.216, 6.1, 6.468], [1.629, 1.094, 7.992], [1.07, 10.092, 17.903], [0.963, 3.523, 8.155], [5.066, 8.366, 12.484], [9.441, 7.076, 9.447], [5.758, 0.814, 12.468], [2.259, 2.214, 11.201], [8.12, 7.743, 11.999], [4.048, 5.88, 10.533], [9.428, 6.868, 18.116], [3.2, 1.052, 10.545], [6.573, 4.87, 8.561], [2.074, 9.091, 7.646], [10.304, 3.623, 16.12], [5.734, 0.923, 10.859], [7.348, 0.736, 12.862], [5.109, 9.909, 12.936], [8.738, 0.22, 12.208], [6.244, 4.941, 6.954], [4.938, 7.596, 6.996], [1.471, 7.997, 8.642], [6.199, 8.6, 7.268], [1.042, 6.544, 6.117], [1.518, 5.007, 5.834], [0.704, 3.779, 6.553], [7.427, 7.325, 18.43], [5.691, 3.822, 15.444], [6.602, 6.82, 22.769], [10.102, 4.297, 22.579], [10.085, 9.517, 20.503], [8.352, 5.705, 23.061], [8.348, 9.584, 24.515], [1.484, 4.391, 14.128], [6.602, 4.296, 22.577], [2.692, 7.521, 16.477], [3.101, 6.82, 22.771], [5.497, 6.455, 17.388], [4.851, 5.706, 23.061], [1.35, 0.458, 23.047], [8.355, 7.145, 24.581], [5.68, 8.292, 19.303], [10.101, 1.577, 22.761], [2.177, 9.062, 18.588], [4.925, 5.565, 20.966], [8.404, 0.331, 20.793], [8.188, 8.383, 19.986], [4.849, 9.585, 24.519], [4.852, 7.144, 24.584], [0.388, 7.724, 19.912], [6.599, 9.548, 22.566], [4.85, 4.331, 24.53], [10.102, 6.823, 22.759], [4.849, 1.889, 24.576], [10.102, 9.551, 22.564], [6.602, 8.295, 24.152], [6.133, 4.497, 17.346], [5.158, 4.016, 19.005], [3.101, 9.546, 22.565], [9.414, 5.327, 16.723], [8.371, 1.655, 18.962], [7.569, 8.394, 16.817], [1.13, 10.702, 20.922], [1.35, 5.705, 23.06], [10.102, 8.293, 24.146], [1.352, 4.332, 24.532], [1.351, 1.889, 24.578], [1.394, 5.456, 20.956], [3.101, 8.294, 24.152], [3.1, 1.572, 22.76], [4.746, 9.266, 16.794], [6.579, 9.734, 20.456], [10.101, 3.039, 24.159], [6.601, 3.038, 24.158], [9.914, 0.891, 13.047], [3.19, 4.914, 20.194], [8.35, 4.331, 24.534], [10.188, 2.591, 18.747], [3.1, 4.296, 22.576], [8.401, 3.11, 14.216], [5.593, 1.198, 15.902], [4.85, 0.456, 23.045], [1.346, 7.144, 24.581], [6.601, 1.572, 22.763], [6.521, 10.028, 16.798], [10.146, 5.915, 20.157], [8.351, 1.889, 24.58], [4.152, 7.824, 17.976], [0.452, 6.368, 15.996], [7.542, 2.787, 20.21], [3.618, 5.525, 15.273], [1.35, 9.584, 24.518], [1.1, 7.284, 17.808], [8.351, 0.459, 23.046], [5.004, 0.33, 20.879], [1.239, 7.906, 13.875], [6.652, 4.496, 20.456], [3.101, 3.038, 24.155], [10.176, 9.795, 14.805], [4.207, 7.514, 13.524], [0.532, 9.113, 16.727], [1.262, 3.052, 17.729], [2.848, 6.376, 18.822], [8.314, 5.629, 20.951], [5.839, 5.903, 14.35], [0.246, 2.842, 13.932], [0.458, 5.097, 18.423], [3.016, 0.893, 20.083], [1.884, 0.967, 17.769], [2.503, 3.165, 19.479], [7.526, 5.227, 18.641], [7.646, 5.519, 15.972], [2.328, 6.626, 14.599], [3.637, 3.202, 14.418], [10.122, 10.428, 18.666], [0.81, 1.493, 15.143], [2.706, 3.457, 16.669], [2.023, 2.08, 12.783], [8.038, 0.39, 15.565], [6.922, 0.246, 18.595], [4.367, 4.766, 12.922], [7.011, 2.167, 15.096]]}, "run_times": ["melt and quench of 2 cells with the learned potential PET-MAD, 64 runs (168 atoms): 3,967 to 7,503 s each on 4 vCPUs (AMD EPYC).", "r²SCAN relaxation, 128 runs (168 atoms): 435 to 2,648 s each on 16 vCPUs (AMD EPYC, Intel Xeon).", "HSE06 single point, 4 runs (168 atoms): 721 to 2,052 s each on 16 vCPUs (AMD EPYC, Intel Xeon)."]}